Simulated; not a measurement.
{"material": "Sn(100) on Mo-ended MoB₂(0001) (rhombohedral MoB₂ structure)", "family": "metal films on borides", "design": {"metal": "Sn(100)", "substrate": "MoB2(0001):Mo"}, "interface": "Sn(100) on Mo-ended MoB₂(0001) (rhombohedral MoB₂ structure)", "metal_structure": "β-tin", "model": "A clean film on a clean face, at 0 K. It is strained to a common cell with at least six of its atoms to a layer, and never to a smaller one or a multiple of that, even where the two lattices match, so it usually meets the face at many different sites. The work of adhesion is the work to part them, or twice the metal's surface energy if that is less. The contact angle follows from it by the Young–Dupré equation.", "method": "r²SCAN+rVV10 with PAW at 450 eV, in the DFT code. The learned potential PET-MAD searched for the face's reconstruction and the film's placing, and DFT relaxed the lowest that it found, with the ceramic's lower half held and the film's outer layers rigid. There is no dipole correction. Each material's crystal and surface energy, and an insulator's band edges, were calculated once beforehand, and aren't among this design's timed runs.", "check_against_measurements": {"summary": "The work of adhesion was compared with published wetting, mostly read at second hand (Samsonov 1973, Passerone 2006 and 2007, and others). Nearly all is of liquid drops, whose works were divided by 0.78, the median ratio of the liquids' measured tensions to the calculated surface energies. On 18 pairs, changes were 1.21 J/m² off, against 1.36 for predicting none. All 18 were calculated to wet fully, though 13 were measured at over 90°, perhaps on oxidised faces. Each value is then twice the metal's surface energy, whatever the substrate. With one disputed pair, Cu on TiB₂, the method is no better than predicting no change. The height is unchecked. Those pairs are all on TiB₂, ZrB₂ and HfB₂, so the other borides are unchecked, as are films of Sb, Bi and compounds.", "properties": {"work of adhesion": {"bar": "missed, with an error in a change of 1.21 J/m² where at most 0.45 was allowed, and 55% of signs right where 80% were needed", "least_change_taken_as_resolved": "1.3 J/m²"}}}, "warnings": ["This face's ending names its highest atoms, or an ionic crystal's highest cation, which needn't make up its whole outer plane."], "caution": "Some of these results are doubtful; see the notes after them.", "work_of_adhesion_J_per_m2": 1.19, "work_to_part_J_per_m2": 3.19, "work_to_part_before_sides_relax_J_per_m2": 3.45, "work_to_part_by_PET_MAD_J_per_m2": 2.83, "contact_angle_degrees": 0, "metal_surface_energy_J_per_m2": 0.59, "ceramic_surface_energy_mean_of_both_faces_J_per_m2": 3.67, "first_layer_above_highest_ceramic_atom_angstrom": 2.29, "first_layer_to_nearest_ceramic_atom": {"Sn–B": {"least_angstrom": 3.81, "mean_angstrom": 3.97}, "Sn–Mo": {"least_angstrom": 2.77, "mean_angstrom": 2.81}}, "in_the_top_angstrom_of_a_cell_of_the_bare_face": "1 Mo", "area_angstrom2": 94.1, "film_principal_strains": [0.0259, -0.0087], "angle_as_laid_between_film_shortest_in_plane_bond_and_face_shortest_repeat_degrees": 14.6, "k_mesh": [4, 2, 1], "crystals": ["MoB₂ is indexed in R-3m, with a = 3.010 Å, c = 20.848 Å, as DFT relaxed it. It started from the Materials Project's entry mp-2331, which PET-MAD relaxed first."], "structure_relaxed_by_PET_MAD": {"cell_angstrom": [[-6.019, 0.0, 0.0], [0.0, -15.638, 0.0], [0.0, 0.0, 34.362]], "elements": ["B", "B", "B", "B", "B", "B", "B", "B", "B", "B", "B", "B", "B", "B", "B", "B", "B", "B", "B", "B", "B", "B", "B", "B", "Mo", "Mo", "Mo", "Mo", "Mo", "Mo", "Mo", "Mo", "Mo", "Mo", "Mo", "Mo", "B", "B", "B", "B", "B", "B", "B", "B", "B", "B", "B", "B", "B", "B", "B", "B", "B", "B", "B", "B", "B", "B", "B", "B", "Mo", "Mo", "Mo", "Mo", "Mo", "Mo", "Mo", "Mo", "Mo", "Mo", "Mo", "Mo", "B", "B", "B", "B", "B", "B", "B", "B", "B", "B", "B", "B", "B", "B", "B", "B", "B", "B", "B", "B", "B", "B", "B", "B", "Mo", "Mo", "Mo", "Mo", "Mo", "Mo", "Mo", "Mo", "Mo", "Mo", "Mo", "Mo", "B", "B", "B", "B", "B", "B", "B", "B", "B", "B", "B", "B", "B", "B", "B", "B", "B", "B", "B", "B", "B", "B", "B", "B", "Mo", "Mo", "Mo", "Mo", "Mo", "Mo", "Mo", "Mo", "Mo", "Mo", "Mo", "Mo", "Sn", "Sn", "Sn", "Sn", "Sn", "Sn", "Sn", "Sn", "Sn", "Sn", "Sn", "Sn", "Sn", "Sn", "Sn", "Sn", "Sn", "Sn", "Sn", "Sn", "Sn", "Sn", "Sn", "Sn", "Sn", "Sn", "Sn", "Sn", "Sn", "Sn", "Sn", "Sn", "Sn", "Sn", "Sn", "Sn", "Sn", "Sn", "Sn", "Sn"], "positions_angstrom": [[-3.009, -12.16, 5.5], [-6.018, -12.16, 5.5], [-1.504, -9.554, 5.5], [-3.009, -6.948, 5.5], [-4.514, -9.554, 5.5], [-6.018, -6.948, 5.5], [-1.504, -4.341, 5.5], [-3.009, -1.735, 5.5], [-4.514, -4.341, 5.5], [-6.018, -1.735, 5.5], [-1.504, -14.767, 5.5], [-4.514, -14.767, 5.5], [-4.514, -13.029, 5.51], [-1.504, -13.029, 5.51], [-3.009, -10.422, 5.51], [-4.514, -7.816, 5.51], [-6.018, -10.422, 5.51], [-1.504, -7.816, 5.51], [-3.009, -5.21, 5.51], [-4.514, -2.603, 5.51], [-6.018, -5.21, 5.51], [-1.504, -2.603, 5.51], [-3.009, -15.635, 5.51], [-6.018, -15.635, 5.51], [-4.514, -11.292, 7.093], [-1.504, -11.292, 7.093], [-3.009, -8.686, 7.093], [-4.514, -6.079, 7.093], [-6.019, -8.686, 7.093], [-1.504, -6.079, 7.093], [-3.009, -3.473, 7.093], [-4.514, -0.866, 7.093], [-6.019, -3.473, 7.093], [-1.504, -0.866, 7.093], [-3.009, -13.898, 7.093], [-6.019, -13.898, 7.093], [-4.514, -13.031, 8.689], [-1.505, -13.031, 8.689], [-3.01, -10.424, 8.689], [-4.514, -7.818, 8.689], [0.0, -10.424, 8.689], [-1.505, -7.818, 8.689], [-3.01, -5.212, 8.689], [-4.514, -2.605, 8.689], [0.0, -5.212, 8.689], [-1.505, -2.605, 8.689], [-3.01, -15.637, 8.689], [0.0, -15.637, 8.689], [-4.513, -11.293, 9.286], [-1.504, -11.293, 9.286], [-3.008, -8.687, 9.286], [-4.513, -6.08, 9.286], [-6.018, -8.687, 9.286], [-1.504, -6.08, 9.286], [-3.008, -3.474, 9.286], [-4.513, -0.868, 9.286], [-6.018, -3.474, 9.286], [-1.504, -0.868, 9.286], [-3.008, -13.9, 9.286], [-6.018, -13.9, 9.286], [-4.514, -13.032, 10.894], [-1.505, -13.032, 10.894], [-3.01, -10.426, 10.894], [-4.514, -7.819, 10.894], [0.0, -10.426, 10.894], [-1.505, -7.819, 10.894], [-3.01, -5.213, 10.894], [-4.514, -2.606, 10.894], [0.0, -5.213, 10.894], [-1.505, -2.606, 10.894], [-3.01, -0.0, 10.894], [0.0, 0.0, 10.894], [-4.514, -11.296, 12.448], [-1.504, -11.296, 12.448], [-3.009, -8.689, 12.451], [-4.514, -6.084, 12.45], [0.001, -8.689, 12.451], [-1.505, -6.084, 12.45], [-3.01, -3.479, 12.444], [-4.515, -0.869, 12.443], [-0.0, -3.479, 12.444], [-1.505, -0.869, 12.444], [-3.01, -13.899, 12.447], [-0.0, -13.899, 12.447], [-3.008, -12.164, 12.496], [0.001, -12.164, 12.495], [-1.504, -9.557, 12.495], [-3.009, -6.952, 12.497], [-4.513, -9.557, 12.495], [0.001, -6.952, 12.497], [-1.505, -4.348, 12.493], [-3.01, -1.739, 12.486], [-4.514, -4.348, 12.493], [0.001, -1.739, 12.486], [-1.505, -14.767, 12.491], [-4.514, -14.767, 12.491], [-4.513, -13.031, 14.05], [-1.503, -13.033, 14.052], [-3.007, -10.43, 14.044], [-4.512, -7.818, 14.051], [-6.018, -10.429, 14.042], [-1.502, -7.816, 14.05], [-3.011, -5.216, 14.048], [-4.512, -2.61, 14.032], [-6.018, -5.215, 14.049], [-1.504, -2.608, 14.03], [-3.009, -15.636, 14.034], [-6.021, -15.637, 14.033], [-3.01, -12.172, 15.65], [-6.022, -12.17, 15.645], [-1.504, -9.558, 15.622], [-3.012, -6.947, 15.648], [-4.514, -9.56, 15.624], [-6.02, -6.946, 15.651], [-1.509, -4.348, 15.633], [-3.012, -1.735, 15.605], [-4.519, -4.347, 15.638], [-6.022, -1.739, 15.603], [-1.511, -14.768, 15.631], [-4.519, -14.765, 15.623], [-4.516, -13.038, 16.309], [-1.505, -13.044, 16.308], [-3.005, -10.438, 16.29], [-4.514, -7.819, 16.3], [-0.004, -10.432, 16.285], [-1.501, -7.805, 16.296], [-3.018, -5.217, 16.301], [-4.511, -2.611, 16.262], [-0.005, -5.211, 16.305], [-1.507, -2.603, 16.262], [-3.013, -0.002, 16.272], [-0.012, -0.011, 16.269], [-2.996, -12.167, 17.823], [-0.0, -12.152, 17.818], [-1.503, -9.55, 17.76], [-3.01, -6.962, 17.827], [-4.512, -9.597, 17.763], [0.018, -6.945, 17.83], [-1.531, -4.298, 17.778], [-2.998, -1.72, 17.764], [-4.523, -4.304, 17.814], [0.013, -1.744, 17.758], [-1.506, -14.818, 17.802], [-4.543, -14.798, 17.76], [-7.474, -7.928, 20.131], [-7.488, -11.084, 20.124], [-6.052, -14.035, 20.131], [-7.474, -16.994, 20.097], [-6.085, -20.634, 20.136], [-4.47, -8.041, 20.112], [-4.47, -11.207, 20.153], [-3.074, -14.187, 20.135], [-4.471, -17.849, 20.089], [-3.038, -20.74, 20.128], [-4.252, -6.075, 22.907], [-4.317, -9.231, 22.962], [-4.268, -12.399, 23.012], [-4.214, -15.511, 22.956], [-4.245, -18.615, 22.972], [-7.28, -6.76, 23.012], [-7.324, -9.919, 22.97], [-7.258, -13.074, 22.902], [-7.241, -16.176, 22.973], [-7.239, -19.279, 22.967], [-7.253, -7.622, 25.929], [-7.253, -10.75, 25.929], [-7.253, -13.877, 25.929], [-7.253, -17.005, 25.929], [-7.253, -20.132, 25.929], [-4.243, -8.404, 25.929], [-4.243, -11.531, 25.929], [-4.243, -14.659, 25.929], [-4.243, -17.787, 25.929], [-4.243, -20.914, 25.929], [-4.243, -6.058, 28.862], [-4.243, -9.186, 28.862], [-4.243, -12.313, 28.862], [-4.243, -15.441, 28.862], [-4.243, -18.569, 28.862], [-7.253, -6.84, 28.862], [-7.253, -9.968, 28.862], [-7.253, -13.095, 28.862], [-7.253, -16.223, 28.862], [-7.253, -19.351, 28.862]]}, "structure_relaxed_by_DFT": {"cell_angstrom": [[-6.019, 0.0, 0.0], [0.0, -15.638, 0.0], [0.0, 0.0, 34.362]], "elements": ["B", "B", "B", "B", "B", "B", "B", "B", "B", "B", "B", "B", "B", "B", "B", "B", "B", "B", "B", "B", "B", "B", "B", "B", "Mo", "Mo", "Mo", "Mo", "Mo", "Mo", "Mo", "Mo", "Mo", "Mo", "Mo", "Mo", "B", "B", "B", "B", "B", "B", "B", "B", "B", "B", "B", "B", "B", "B", "B", "B", "B", "B", "B", "B", "B", "B", "B", "B", "Mo", "Mo", "Mo", "Mo", "Mo", "Mo", "Mo", "Mo", "Mo", "Mo", "Mo", "Mo", "B", "B", "B", "B", "B", "B", "B", "B", "B", "B", "B", "B", "B", "B", "B", "B", "B", "B", "B", "B", "B", "B", "B", "B", "Mo", "Mo", "Mo", "Mo", "Mo", "Mo", "Mo", "Mo", "Mo", "Mo", "Mo", "Mo", "B", "B", "B", "B", "B", "B", "B", "B", "B", "B", "B", "B", "B", "B", "B", "B", "B", "B", "B", "B", "B", "B", "B", "B", "Mo", "Mo", "Mo", "Mo", "Mo", "Mo", "Mo", "Mo", "Mo", "Mo", "Mo", "Mo", "Sn", "Sn", "Sn", "Sn", "Sn", "Sn", "Sn", "Sn", "Sn", "Sn", "Sn", "Sn", "Sn", "Sn", "Sn", "Sn", "Sn", "Sn", "Sn", "Sn", "Sn", "Sn", "Sn", "Sn", "Sn", "Sn", "Sn", "Sn", "Sn", "Sn", "Sn", "Sn", "Sn", "Sn", "Sn", "Sn", "Sn", "Sn", "Sn", "Sn"], "positions_angstrom": [[-3.009, -12.16, 5.5], [-6.018, -12.16, 5.5], [-1.504, -9.554, 5.5], [-3.009, -6.948, 5.5], [-4.514, -9.554, 5.5], [-6.018, -6.948, 5.5], [-1.504, -4.341, 5.5], [-3.009, -1.735, 5.5], [-4.514, -4.341, 5.5], [-6.018, -1.735, 5.5], [-1.504, -14.767, 5.5], [-4.514, -14.767, 5.5], [-4.514, -13.029, 5.51], [-1.504, -13.029, 5.51], [-3.009, -10.422, 5.51], [-4.514, -7.816, 5.51], [-6.018, -10.422, 5.51], [-1.504, -7.816, 5.51], [-3.009, -5.21, 5.51], [-4.514, -2.603, 5.51], [-6.018, -5.21, 5.51], [-1.504, -2.603, 5.51], [-3.009, -15.635, 5.51], [-6.018, -15.635, 5.51], [-4.514, -11.292, 7.093], [-1.504, -11.292, 7.093], [-3.009, -8.686, 7.093], [-4.514, -6.079, 7.093], [-6.019, -8.686, 7.093], [-1.504, -6.079, 7.093], [-3.009, -3.473, 7.093], [-4.514, -0.866, 7.093], [-6.019, -3.473, 7.093], [-1.504, -0.866, 7.093], [-3.009, -13.898, 7.093], [-6.019, -13.898, 7.093], [-4.514, -13.031, 8.689], [-1.505, -13.031, 8.689], [-3.01, -10.424, 8.689], [-4.514, -7.818, 8.689], [0.0, -10.424, 8.689], [-1.505, -7.818, 8.689], [-3.01, -5.212, 8.689], [-4.514, -2.605, 8.689], [0.0, -5.212, 8.689], [-1.505, -2.605, 8.689], [-3.01, -15.637, 8.689], [0.0, -15.637, 8.689], [-4.513, -11.293, 9.286], [-1.504, -11.293, 9.286], [-3.008, -8.687, 9.286], [-4.513, -6.08, 9.286], [-6.018, -8.687, 9.286], [-1.504, -6.08, 9.286], [-3.008, -3.474, 9.286], [-4.513, -0.868, 9.286], [-6.018, -3.474, 9.286], [-1.504, -0.868, 9.286], [-3.008, -13.9, 9.286], [-6.018, -13.9, 9.286], [-4.514, -13.032, 10.894], [-1.505, -13.032, 10.894], [-3.01, -10.426, 10.894], [-4.514, -7.819, 10.894], [0.0, -10.426, 10.894], [-1.505, -7.819, 10.894], [-3.01, -5.213, 10.894], [-4.514, -2.606, 10.894], [0.0, -5.213, 10.894], [-1.505, -2.606, 10.894], [-3.01, 0.0, 10.894], [0.0, 0.0, 10.894], [-4.518, -11.295, 12.446], [-1.508, -11.295, 12.446], [-3.014, -8.689, 12.453], [-4.52, -6.083, 12.446], [-0.004, -8.689, 12.451], [-1.51, -6.083, 12.446], [-3.015, -3.477, 12.442], [-4.52, -0.867, 12.446], [-0.005, -3.477, 12.442], [-1.51, -0.867, 12.44], [-3.014, -13.898, 12.448], [-0.005, -13.898, 12.448], [-3.013, -12.163, 12.494], [-0.004, -12.163, 12.493], [-1.509, -9.558, 12.493], [-3.015, -6.952, 12.491], [-4.518, -9.558, 12.493], [-0.004, -6.951, 12.493], [-1.511, -4.346, 12.488], [-3.014, -1.737, 12.486], [-4.521, -4.346, 12.488], [-0.006, -1.738, 12.486], [-1.51, -14.767, 12.489], [-4.52, -14.766, 12.493], [-4.522, -13.031, 14.061], [-1.511, -13.038, 14.065], [-3.016, -10.434, 14.051], [-4.522, -7.816, 14.057], [-6.03, -10.432, 14.048], [-1.511, -7.809, 14.056], [-3.026, -5.214, 14.051], [-4.522, -2.606, 14.042], [-6.032, -5.208, 14.054], [-1.515, -2.603, 14.036], [-3.018, -15.638, 14.043], [-6.038, -15.643, 14.042], [-3.017, -12.173, 15.705], [-6.031, -12.17, 15.693], [-1.515, -9.551, 15.669], [-3.025, -6.945, 15.69], [-4.525, -9.56, 15.67], [-6.027, -6.939, 15.701], [-1.53, -4.349, 15.675], [-3.024, -1.737, 15.659], [-4.54, -4.343, 15.68], [-6.033, -1.746, 15.657], [-1.528, -14.775, 15.678], [-4.537, -14.767, 15.675], [-4.526, -13.04, 16.333], [-1.514, -13.047, 16.329], [-3.016, -10.431, 16.313], [-4.527, -7.827, 16.319], [-0.02, -10.423, 16.304], [-1.509, -7.804, 16.313], [-3.042, -5.214, 16.308], [-4.522, -2.602, 16.288], [-0.034, -5.202, 16.316], [-1.521, -2.607, 16.281], [-3.043, -0.006, 16.296], [-0.029, -0.022, 16.287], [-2.994, -12.176, 17.846], [-0.018, -12.153, 17.832], [-1.523, -9.522, 17.773], [-3.026, -6.958, 17.822], [-4.531, -9.596, 17.774], [0.013, -6.924, 17.834], [-1.583, -4.32, 17.788], [-3.008, -1.726, 17.78], [-4.559, -4.312, 17.813], [-0.002, -1.766, 17.776], [-1.532, -14.823, 17.807], [-4.588, -14.79, 17.784], [-7.419, -7.883, 20.14], [-7.436, -11.038, 20.124], [-6.178, -13.998, 20.125], [-7.452, -16.994, 20.112], [-6.201, -20.461, 20.165], [-4.424, -8.094, 20.122], [-4.417, -11.251, 20.135], [-3.168, -14.324, 20.14], [-4.448, -17.801, 20.112], [-3.182, -20.778, 20.139], [-4.124, -5.995, 22.905], [-4.152, -9.119, 22.925], [-4.192, -12.315, 22.94], [-3.983, -15.432, 22.906], [-4.02, -18.556, 22.935], [-7.196, -6.801, 22.956], [-7.162, -9.994, 22.922], [-7.141, -13.127, 22.906], [-7.05, -16.197, 22.937], [-6.972, -19.325, 22.909], [-7.188, -7.622, 25.878], [-7.188, -10.75, 25.878], [-7.188, -13.878, 25.878], [-7.188, -17.006, 25.878], [-7.188, -20.133, 25.878], [-4.178, -8.404, 25.878], [-4.178, -11.532, 25.878], [-4.178, -14.66, 25.878], [-4.178, -17.788, 25.878], [-4.178, -20.915, 25.878], [-4.178, -6.059, 28.811], [-4.178, -9.186, 28.811], [-4.178, -12.314, 28.811], [-4.178, -15.442, 28.811], [-4.178, -18.569, 28.811], [-7.188, -6.841, 28.811], [-7.188, -9.968, 28.811], [-7.188, -13.096, 28.811], [-7.188, -16.224, 28.811], [-7.188, -19.351, 28.811]]}, "work_of_adhesion_is_capped": "The calculated work to part is larger than the metal's own work of cohesion, so the work of adhesion is the latter. The work to part is the interface's, and a margin of under about 0.1 J/m² doesn't settle which would break first.", "notes_on_the_results": {"warnings": ["The first layer's atoms have moved sideways against one another by 0.7 Å in rms, so that layer has turned or rearranged under the rest of the film, and the results are for that structure. In PET-MAD this placing takes 2.83 J/m² to part, against a median of 2.83 for all 16."]}, "run_times": ["search of a film's placings with PET-MAD (184 atoms): 131 s on 16 vCPUs (AMD EPYC).", "r²SCAN+rVV10 relaxation of a slab, 5 runs (40 to 184 atoms): 36 to 642 s each on 16 vCPUs (AMD EPYC, Intel Xeon)."]}